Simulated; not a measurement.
{"formula": "VPdGa2", "space_group": "P4/mmm", "property": "relaxed structure and formation energy", "method": {"name": "r²SCAN", "program": "dft", "known_error": "On magnetic metals in our tests, it missed measured formation enthalpies by 0.08 eV per atom and volumes by 2% on average. Its competing phases and elements may have used any of our builds. Put on one zero, their energies agreed within 0.13 meV per atom in nine of ten, but about one magnetic run in fifty ended in another state."}, "notes": ["A learned potential took the relaxation's first steps, and DFT finished it. No distortion of lower symmetry was looked for, except any that an order of spins or orbitals brings, so the crystal may be unstable against one.", "The hull is built from a list of measured and predicted phases of these elements, in the same method. Most of those were relaxed by a learned potential and then loosely by DFT, which in a few left the potential's cell as it was.", "In our tests the cohesive energies of 22 transition metals missed by 0.4 eV per atom on average, and a compound carries its elements' errors in proportion.", "The states at the Fermi level are averaged over about 0.1 eV.", "The formation energy is relative to bcc V, fcc Pd (ferromagnetic in r²SCAN, unlike the real metal; the moments lower that metal by about 10 meV per Pd atom) and α-Ga.", "Our list of phases has no other structure of this formula, so none was compared.", "r²SCAN can give a metal moments that are too large, or that the real one lacks, and can choose the wrong order."], "values": {"formation_energy_eV_per_atom": -0.406, "energy_above_hull_meV_per_atom": 72, "cohesive_energy_eV_per_atom": 4.02, "band_gap_eV": 0.0, "states_at_fermi_level_per_eV_per_atom": 0.35, "unenhanced_sommerfeld_coefficient_mJ_per_K2_per_mol_of_atoms": 0.83, "density_g_per_cm3": 8.57, "volume_Å3_per_atom": 14.38, "magnetic_order": "antiferromagnetic", "kind_of_order_is_decided_in_this_method": true, "net_moment_μB_per_formula_unit": 0.0, "dimensions_of_bonding": 3, "is_polar": false, "nearest_neighbours_Å": {"Pd–Ga": 2.68, "V–Ga": 2.74}, "neighbours": {"V": "8 Ga at 2.74 Å and 4 V at 2.77 Å [cuboctahedron]", "Pd": "8 Ga at 2.68 Å and 4 Pd at 2.77 Å [cuboctahedron]", "Ga": "4 Pd at 2.68 Å, 4 V at 2.74 Å and 4 Ga at 2.77 Å [cuboctahedron]"}, "shortest_distances_of_other_pairs_Å": {"V–Pd": 3.74}, "lowest_mixture_of_other_formulas": [{"formula": "PdGa", "space_group": "P2_13", "share_of_atoms": 0.5, "formation_energy_eV_per_atom": -0.656, "structure_is_from": "the Materials Project"}, {"formula": "VGa", "space_group": "P4/mmm", "share_of_atoms": 0.5, "formation_energy_eV_per_atom": -0.301, "structure_is_by_analogy": true}], "energy_above_that_mixture_meV_per_atom": 72}, "structure": {"cell": {"a": 2.772, "c": 7.483}, "sites": [["V", "1a", 0, 0, 0], ["Pd", "1b", 0, 0, 0.5], ["Ga", "2h", 0.5, 0.5, 0.2558]], "relaxed_in": "r²SCAN", "before_relaxation": {"source": "a calculated one from the Alexandria database", "space_group": "P4/mmm", "cell": {"a": 2.802, "c": 7.401}, "sites": [["V", "1a", 0, 0, 0], ["Pd", "1b", 0, 0, 0.5], ["Ga", "2h", 0.5, 0.5, 0.2516]]}}, "run_times": {"relaxation_and_ground_state": ["The learned potential PET-OMat, first guess at the structure, which DFT may not use (4 atoms): 12 s on 4 vCPUs (AMD EPYC).", "r²SCAN single point, 22 runs: from 7 s (4 atoms, 588 k-points, light settings) to 35 s (8 atoms, 400 k-points, spin-polarised, light settings) on 4 vCPUs (Intel Xeon), summing to 6.5 min.", "r²SCAN single point, 3 runs (16 atoms, spin-polarised, light settings): from 22 s (150 k-points) to 41 s (320 k-points) on 16 vCPUs (Intel Xeon), summing to 86 s.", "r²SCAN relaxation, 2 runs (4 atoms, 845 k-points, spin-polarised, 5 steps): 20 to 36 s each on 4 vCPUs (Intel Xeon).", "r²SCAN relaxation, 3 runs (spin-polarised): from 14 s (8 atoms, 384 k-points, 5 steps) to 43 s (4 atoms, 3,888 k-points, 4 steps) on 16 vCPUs (Intel Xeon), summing to 80 s.", "r²SCAN single point with band energies (8 atoms, 810 k-points, bands at 175 k-points, spin-polarised): 20 s on 16 vCPUs (Intel Xeon).", "Together these used 80 vCPU-minutes."]}}